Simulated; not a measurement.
{"film": "amorphous SnO₂", "guest": "Sb", "charge": "+5", "method": "Plane-wave PAW DFT in our DFT code, at Γ, in fixed periodic cells with one added atom of the guest. Many starts were proposed by a learned potential, and r²SCAN found every structure here, with a cutoff of 330 eV, coarse grids and a held total spin. Energies are single points at those structures, with a free spin and the program's search for lower electronic states, in r²SCAN, r²SCAN+rVV10 and PBEsol at 570 eV, and in HSE06 and DD-PBE0 at 510 eV. (The cutoffs are smooth, and the program's warnings quote their upper ends, 10% higher.) Another method may prefer another site, spin or path than r²SCAN's. DD-PBE0 is PBE0 with 1/ε∞ of exact exchange, here 0.23. A full shell with a wide gap was tested for a magnetic state only in r²SCAN. There is no spin–orbit coupling, and no thermal or zero-point term. A cell's highest filled and lowest empty Kohn–Sham levels are given where they lie at the guest, shifted for its images, which can put them outside the gap.", "cells": "The film is modelled by 6 periodic cells, with no surface, which were chosen from 8 for a low energy and a wide gap. First the learned potential PET-MAD-S 1.6 quenched them from the melt at a median rate of about 60 K/ps, with springs to keep hot anions from pairing. r²SCAN, in an earlier build of our DFT code, then aged each by keeping whichever of over 100 local disturbances lowered it, and r²SCAN+rVV10 relaxed it to zero stress. This record uses 2 of them.", "check_against_measurements": "This film and charge haven't been checked. In the method's main check, which it missed, singly charged ions' barriers in SiO₂ and As₂Se₃ were about a quarter too low. Six looser comparisons were from 56% too low to 31% too high, and four disputed or doubtful measurements were missed by factors of 2 to 9.", "known_errors": "Cells' barriers scatter by a median 21% of their mean. A missed chain leaves a barrier too high, and a missed site too low. Searched twice as hard from another seed, 11 barriers under 2.8 eV moved by a mean of 7% (37% at worst). Higher ones are usually too high: 11 moved by a mean of 12% (39% at worst), mostly downwards. The RPA, at r²SCAN's structures, differed from 113 full shells' barriers by a mean of 4%, and VASP's r²SCAN from 14 barriers by 1%. In cells four times as large, 9 barriers at charge +1 moved by a mean of 1.4%, and 3 other saddles weren't found again. Real films have rarer and deeper traps, and other defects, than a few small cells do.", "film_alone": {"atoms_in_a_cell": {"O": 70, "Sn": 35}, "density_g_per_cm3": 6.86, "r²SCAN_permittivity_at_Γ_as_a_median_of_three_cells": {"static": 14.66, "optical": 4.26}, "gap_at_Γ_eV": {"r²SCAN": 1.22, "r²SCAN+rVV10": 1.19, "PBEsol": 0.62, "HSE06": 2.26, "DD-PBE0": 2.8}}, "definitions": "A cell's barrier is the highest top on the lowest chain of hops found that takes the guest from its lowest site to a site at least 10 Å away, and counts from the lowest site. The search, in r²SCAN, pulled the guest from the low sites in many directions, ran elastic bands between some of them, converged the saddles that mattered, and relaxed to both sides of each. The other methods were run only at the first site and r²SCAN's one or two highest tops, so they can miss their own highest. It's that atom's own barrier, with no field and no other defect. The charge is the whole cell's, and the barrier has no correction for its images. The film's strain energy is that of its atoms as they stand, with the guest taken away, over the untouched film. Its lasting change compares the last site with the first, each emptied and relaxed. Two of the film's atoms count as bonded up to 0.33 Å over their covalent radii's sum, unless both are Si, Ge, B or P and they share two or more N, O or C neighbours. A bond is listed as broken or made only if their distance also changes by over 0.5 Å, and a metal's contacts with metals, Si or Ge aren't listed.", "this_charge's_mean_energy_over_the_stablest_at_mid-gap_eV": {"r²SCAN": 0.0, "HSE06": 0.0}, "mean_barrier_eV": {"r²SCAN+rVV10": 7.33, "PBEsol": 6.28, "HSE06": 7.46, "DD-PBE0": 7.42}, "methods_spread_percent_of_r²SCAN's": 16, "methods_agree_on_the_cells'_order": false, "rates": {"about": "log₁₀ of the rate a second of such a move, from each method's mean barrier, with an assumed prefactor of 10¹³ a second, no field, and the film and the charge unchanged. An error of 0.2 eV is 1.5 powers of ten at 400 °C.", "100 °C": {"r²SCAN": -86.8, "r²SCAN+rVV10": -86.0, "PBEsol": -71.8, "HSE06": -87.8, "DD-PBE0": -87.2, "r²SCAN's_slowest_and_fastest_cells": [-89.0, -84.6]}, "400 °C": {"r²SCAN": -42.3, "r²SCAN+rVV10": -41.9, "PBEsol": -34.0, "HSE06": -42.9, "DD-PBE0": -42.6, "r²SCAN's_slowest_and_fastest_cells": [-43.5, -41.1]}}, "by_cell": {"cell 1": {"search": "4 paths that a learned potential proposed, 243 pulls and 7 bands met 250 sites and 24 converged saddles, in 16,848 force calls, of which the last 6,022 gained little or nothing.", "barrier_eV": {"r²SCAN": 7.22, "r²SCAN+rVV10": 7.17, "PBEsol": 6.66, "HSE06": 7.38, "DD-PBE0": 7.31}, "r²SCAN": {"lowest_site": {"film's_bonds_changed": {"broken": {"Sn–O": 54}, "made": {"Sn–O": 54}}, "neighbours_Å": "O 1.91, O 1.94, O 1.95, O 2.03, O 2.05, O 2.13", "guest's_Bader_charge_e": 3.08, "cell's_moment_μB": 0, "film's_strain_energy_eV": 8.62, "atoms_within_3.6_Å_of_the_guest_xyz": "O -1.04 1.39 -0.79; O -1.36 -0.48 1.30; O -0.55 -1.74 -0.69; O 1.39 1.49 0.06; O 1.18 -0.57 1.58; O 1.45 -0.60 -1.44; Sn 1.90 1.48 2.04; Sn 0.70 -2.37 -2.20; Sn -1.66 0.65 2.86; O 0.14 1.83 2.87; Sn 0.34 -2.03 2.89; Sn 1.16 3.29 -0.77"}, "highest_top": {"distance_from_the_lowest_site_Å": 10.0, "film's_bonds_changed_since_then": {"broken": {"Sn–O": 50}, "made": {"Sn–O": 44}}, "neighbours_Å": "O 1.87, O 1.90, O 1.95, O 2.03, O 2.34, O 2.56", "guest's_Bader_charge_e": 2.93, "cell's_moment_μB": 0, "film's_strain_energy_eV": 13.09, "atoms_within_3.6_Å_of_the_guest_xyz": "O 1.43 -0.72 -0.96; O -1.05 -0.32 1.56; O 0.12 1.81 0.72; O -0.64 1.08 -1.60; O 1.74 -0.12 1.57; O -1.50 -2.05 -0.38; O 0.42 -2.39 1.58; Sn 0.66 2.73 -1.06; Sn 0.42 -0.82 2.96; O -3.09 0.03 -0.37; O -0.03 -1.48 -2.96; Sn -0.14 -2.94 -1.56; O 1.96 1.46 -2.38; Sn -3.10 -0.11 1.58; Sn 1.77 -0.50 -2.98; O 1.64 -3.04 -0.62; Sn -0.68 2.45 2.44"}, "hops": [{"top_eV": 6.23, "neighbours_at_the_top_Å": "O 1.92, O 1.96, O 1.99, O 2.02, O 2.06, O 2.18", "next_site_eV": 1.15, "neighbours_there_Å": "O 1.95, O 1.99, O 1.99, O 2.02, O 2.03, O 2.05", "guest_moves_Å": 1.3, "film's_largest_move_Å": 3.7, "lesser_sites_passed": 1}, {"top_eV": 3.41, "top_is": "the highest point of a pull or a band, as no saddle converged", "neighbours_at_the_top_Å": "O 1.94, O 1.97, O 1.98, O 1.99, O 2.00, O 2.49", "next_site_eV": 1.0, "neighbours_there_Å": "O 2.03, O 2.04, O 2.04, O 2.07, O 2.07, O 2.15, O 2.15", "guest_moves_Å": 0.2, "film's_largest_move_Å": 1.1, "lesser_sites_passed": 2}, {"top_eV": 3.36, "neighbours_at_the_top_Å": "O 1.87, O 1.94, O 1.95, O 1.99, O 2.35", "next_site_eV": 0.57, "neighbours_there_Å": "O 1.88, O 1.91, O 2.01, O 2.06, O 2.06, O 2.10", "guest_moves_Å": 3.5, "film's_largest_move_Å": 1.6, "lesser_sites_passed": 7}, {"top_eV": 5.79, "top_is": "the highest point of a pull or a band, as no saddle converged", "neighbours_at_the_top_Å": "O 1.87, O 1.95, O 1.97, O 1.99, O 2.00, O 2.11", "next_site_eV": 1.13, "neighbours_there_Å": "O 1.88, O 1.96, O 2.01, O 2.07, O 2.15, O 2.16", "guest_moves_Å": 4.8, "film's_largest_move_Å": 4.7, "lesser_sites_passed": 7}, {"top_eV": 5.96, "top_is": "the highest point of a pull or a band, as no saddle converged", "neighbours_at_the_top_Å": "O 1.91, O 1.91, O 1.92, O 1.97, O 2.07", "next_site_eV": 1.8, "neighbours_there_Å": "O 1.90, O 1.94, O 1.95, O 1.97, O 1.98", "guest_moves_Å": 1.9, "film's_largest_move_Å": 2.2, "lesser_sites_passed": 2}, {"top_eV": 7.22, "top_is": "the highest point of a pull or a band, as no saddle converged", "neighbours_at_the_top_Å": "O 1.87, O 1.90, O 1.95, O 2.03, O 2.34, O 2.56", "next_site_eV": 4.46, "neighbours_there_Å": "O 1.89, O 1.97, O 1.98, O 2.01, O 2.03, O 2.07", "guest_moves_Å": 3.1, "film's_largest_move_Å": 1.8, "lesser_sites_passed": 1}], "film's_bonds_changed_at_the_end": {"broken": {"Sn–O": 50}, "made": {"Sn–O": 48}}, "lasting_change_in_the_film_eV": 2.0}}, "cell 2": {"search": "385 pulls and 22 bands met 282 sites and 16 converged saddles, in 22,020 force calls, of which the last 5,479 gained little or nothing. It had gone on from a lower site that was found after it first ended.", "barrier_eV": {"r²SCAN+rVV10": 7.49, "PBEsol": 5.91, "HSE06": 7.54, "DD-PBE0": 7.53}, "r²SCAN": {"lowest_site": {"film's_bonds_changed": {"broken": {"Sn–O": 26}, "made": {"Sn–O": 27}}, "neighbours_Å": "O 1.90, O 1.91, O 1.98, O 1.99, O 2.00", "guest's_Bader_charge_e": 3.03, "cell's_moment_μB": 0, "film's_strain_energy_eV": 7.15, "atoms_within_3.6_Å_of_the_guest_xyz": "O -0.58 1.73 0.51; O -0.32 0.16 -1.88; O -1.29 -0.77 1.28; O 0.50 -1.92 -0.02; O 1.80 0.42 0.76; O 2.18 -0.67 -1.83; O -2.82 0.34 -0.72; O 0.48 1.37 2.90; Sn -0.91 -2.87 1.22; O 0.94 -1.69 2.69; Sn -2.49 2.20 0.19; O -2.22 -2.66 -0.46; Sn -2.15 0.53 -2.71; Sn 1.85 -2.64 -1.40; Sn 3.50 0.01 -0.47; Sn 1.96 -0.05 2.93"}, "highest_top": {"distance_from_the_lowest_site_Å": 8.7, "film's_bonds_changed_since_then": {"broken": {"Sn–O": 34}, "made": {"Sn–O": 31, "O–O": 1}}, "neighbours_Å": "O 1.91, O 1.94, O 1.95, O 1.96, O 2.25, O 2.54", "guest's_Bader_charge_e": 2.87, "cell's_moment_μB": 0, "lowest_empty_level": {"over_the_film's_valence_edge_eV": 2.2, "share_on_the_guest": 0.22}, "film's_strain_energy_eV": 14.09, "atoms_within_3.6_Å_of_the_guest_xyz": "O -0.98 1.57 0.48; O -0.99 -0.20 -1.66; O 0.77 -1.77 -0.32; O 0.78 0.10 1.79; O 0.73 1.54 -1.47; O -2.03 -1.49 0.33; Sn -1.29 1.98 -1.64; O 2.10 1.90 0.76; Sn 1.07 -1.69 -2.34; Sn 0.45 2.25 2.16; O 2.54 -0.35 -1.99; Sn -0.61 -0.49 3.21; O -0.02 -2.26 2.43; Sn -2.81 -1.11 -1.48; O 3.21 -0.93 0.72; Sn 1.83 -2.60 1.35"}, "hops": [{"top_eV": 3.03, "top_is": "the highest point of a pull or a band, as no saddle converged", "neighbours_at_the_top_Å": "O 1.92, O 1.95, O 1.96, O 1.97, O 2.03, O 2.03", "next_site_eV": 0.32, "neighbours_there_Å": "O 1.90, O 1.95, O 1.96, O 1.99, O 1.99, O 2.33", "guest_moves_Å": 0.3, "film's_largest_move_Å": 1.4}, {"top_eV": 6.41, "top_is": "the highest point of a pull or a band, as no saddle converged", "neighbours_at_the_top_Å": "O 1.93, O 1.95, O 2.00, O 2.01, O 2.20, O 2.23", "next_site_eV": 4.59, "neighbours_there_Å": "O 1.87, O 1.96, O 1.98, O 2.06, O 2.07, O 2.08", "guest_moves_Å": 2.8, "film's_largest_move_Å": 2.9, "lesser_sites_passed": 4}, {"top_eV": 6.32, "top_is": "the highest point of a pull or a band, as no saddle converged", "neighbours_at_the_top_Å": "O 1.88, O 1.89, O 1.96, O 1.98, O 2.01", "next_site_eV": 5.06, "neighbours_there_Å": "O 1.90, O 1.91, O 1.96, O 1.97, O 2.11, O 2.28", "guest_moves_Å": 1.8, "film's_largest_move_Å": 1.4, "lesser_sites_passed": 4}, {"top_eV": 6.8, "top_is": "the highest point of a pull or a band, as no saddle converged", "neighbours_at_the_top_Å": "O 1.97, O 2.02, O 2.03, O 2.05, O 2.14, O 2.33, O 2.52", "next_site_eV": 4.2, "neighbours_there_Å": "O 1.94, O 1.97, O 1.98, O 2.01, O 2.02, O 2.13", "guest_moves_Å": 2.1, "film's_largest_move_Å": 2.9, "lesser_sites_passed": 1}, {"top_eV": 5.86, "top_is": "the highest point of a pull or a band, as no saddle converged", "neighbours_at_the_top_Å": "O 1.94, O 1.97, O 1.98, O 2.01, O 2.08, O 2.23", "next_site_eV": 3.76, "neighbours_there_Å": "O 1.94, O 1.96, O 1.97, O 1.97, O 1.98, O 2.08", "guest_moves_Å": 0.1, "film's_largest_move_Å": 3.0, "lesser_sites_passed": 1}, {"neighbours_at_the_top_Å": "O 1.91, O 1.94, O 1.95, O 1.96, O 2.25, O 2.54", "next_site_eV": 5.16, "neighbours_there_Å": "O 1.94, O 1.97, O 1.99, O 2.02, O 2.06, O 2.07", "guest_moves_Å": 6.7, "film's_largest_move_Å": 2.7, "lesser_sites_passed": 9}], "film's_bonds_changed_at_the_end": {"broken": {"Sn–O": 31}, "made": {"O–O": 1, "Sn–O": 29}}, "lasting_change_in_the_film_eV": 4.45}}}, "doubts": ["Some of these results are doubtful; see the notes after them."], "notes_on_the_results": {"doubts": ["The highest top in cell 1 is the highest point of a pull or a band, as no saddle converged, so it's rough, and more often too high than too low.", "In cell 1 the guest leaves the film damaged, so a lower way probably exists, which may be a collective one.", "At the highest top in cell 2, in r²SCAN, r²SCAN+rVV10, PBEsol, HSE06 and DD-PBE0, an electron lies in the film, away from the guest.", "At the highest top in cell 2, the program questions the state or energy in HSE06 and DD-PBE0 (gap_may_close).", "In cell 2 the guest leaves the film damaged, so a lower way probably exists, which may be a collective one."]}, "run_times": ["further relaxations at one charge, in r²SCAN at the searches' cutoff, in our DFT code, 2 runs (106 atoms): 86 s each on one H100.", "a stretch of the search for hops, in r²SCAN at the searches' cutoff, in our DFT code, 6 runs (106 atoms): 377 to 1,270 s each on one H100.", "searches for saddles and their ends with a learned potential, and not DFT, 6 runs (106 atoms): 355 to 763 s each on one shared H100.", "saddles from proposed paths, in r²SCAN at the searches' cutoff, in our DFT code (106 atoms): 143 s on one H100.", "single points in r²SCAN, with the search for lower states, in our DFT code, 9 runs (105 to 106 atoms): 90 to 1,060 s each on 8 vCPUs (AMD EPYC 9755).", "single points in r²SCAN, then r²SCAN+rVV10, then PBEsol, with the search for lower states, in our DFT code, 4 runs (106 atoms): 80 to 218 s each on 8 vCPUs (AMD EPYC 9755).", "single points in HSE06, then DD-PBE0, with the search for lower states, in our DFT code, 4 runs (106 atoms): 14 to 39 s each on one H100.", "relaxations of the film with the guest taken out, in r²SCAN at the searches' cutoff, in our DFT code, 3 runs (105 atoms): 226 to 671 s each on 4 vCPUs (AMD EPYC 9755).", "bands that could complete a lower chain, in r²SCAN at the searches' cutoff, in our DFT code (106 atoms): 31 s on one H100."]}